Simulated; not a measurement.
{"formula": "Rh2Ga2Ge", "space_group": "P-3m1", "property": "Bader charges", "method": {"name": "r²SCAN, with Bader's analysis of the density", "program": "our DFT code", "known_error": "In our tests on over 100 crystals, our DFT code's and VASP's mean charges of an element differed by 0.01 e in the median, and by about 0.3 e at most, in perchlorates, where our DFT code's match a calculation with all the electrons."}, "notes": ["A Bader charge is not an oxidation state: in a salt it's usually smaller, and in an alloy it also counts how the atoms share the space.", "Our own script averages the atoms' charges, and gives any maximum of the density on a bond between two like atoms of a non-metal or metalloid to those atoms.", "Electrons between the atoms, as in an electride, count as an atom's unless the density has a maximum there."], "values": {"mean_charges_e": {"Rh": -0.73, "Ga": 0.53, "Ge": 0.39}, "mean_basin_volumes_Å3": {"Rh": 17.5, "Ga": 14.2, "Ge": 14.2}}, "structure": {"cell": {"a": 4.132, "c": 5.244}, "sites": [["Rh", "2d", "1/3", "2/3", 0.1508], ["Ga", "2d", "1/3", "2/3", 0.6306], ["Ge", "1a", 0, 0, 0]], "relaxed_in": "r²SCAN", "starting_structure": "a calculated one from the Alexandria database"}, "ground_state": {"method": "r²SCAN", "program": "our DFT code", "energy_above_hull_meV_per_atom": 82, "magnetic_order": "none"}, "run_times": {"this_property": ["Our DFT code, r²SCAN single point with Bader charges (5 atoms, 1,152 k-points): 25 s on 4 vCPUs (Intel Xeon)."]}}